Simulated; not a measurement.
{"formula": "CoGeTeO6", "space_group": "P-31c", "property": "lattice thermal conductivity", "of": {"temperature_K": 600}, "method": {"name": "the phonons' Boltzmann equation with three-phonon, four-phonon and isotope scattering but none by spins, and wave-like tunnelling between branches, on forces from r²SCAN+U", "program": "The DFT code, phono3py 4.13 and FourPhonon 1.3, with our own scripts for the force constants", "known_error": "In our test of r²SCAN near 300 K on 44 crystals that are bonded in three dimensions, it lay typically 13% above single crystals' measured values and 50% above polycrystals', and one in ten was off by a factor of 2. None of those was a metal or a magnet, or held hydrogen."}, "notes": ["The crystal is taken as perfectly ordered, and any mixing of its elements on one kind of site, as in a solid solution, would usually lower the conductivity, and greatly if their masses differ widely.", "The conductivity is a mean over directions, for the perfect lattice as it is at 0 K, whether or not that survives to this temperature.", "The force constants were fitted to the forces in 78 randomly displaced supercells, with Born charges found by perturbation theory with PBEsol+U, on the crystal as relaxed in that, with a U of 3.32 eV on Co.", "The forces are those of the antiferromagnetic state that was calculated, at 0 K. Heat that the spins carry is left out, and so is their scattering of phonons. That scattering would lower the lattice's part, above all where the spins are disordered. In our test at 300 K, MnF₂, MnO and MnTe, and NiO and Fe₂O₃ with a U, came out at 0.7 to 1.4 times their measured conductivities, but Cr₂O₃ at 3.4 times.", "The strongest bonds set the cubic forces' share, which says little of a loosely held atom.", "The carriers' medians are weighted by the heat that each mode carries, and that of the free path needn't be the product of the other two. These medians follow whichever modes still carry the heat, so more scattering can raise them.", "Branches are counted from the lowest at each wavevector.", "The phonons' mesh has 405 wavevectors, and a listed mode's share of the heat is that of all its equivalent wavevectors together. The modes nearest Γ also stand for the longer waves that the mesh misses, so their shares, and those of the lowest frequencies, depend on the mesh.", "Tunnelling between branches is in the conductivity, and is left out of the shares of the heat and of the medians.", "The heat capacity and the diffusivity too are the vibrations' alone.", "Wavevectors q are in the reciprocal axes of the conventional cell.", "The values leave out spin–orbit coupling.", "The remaining notes are on the crystal's structure and ground state.", "In our tests on oxides, the gap in r²SCAN with a U missed measured ones by 0.5 eV on average, and was about as often too wide as too narrow.", "r²SCAN+U can choose the wrong magnetic order, or give one to a crystal that really has none."], "values": {"conductivity_W_per_m_K": 6.0, "conductivity_by_axis_W_per_m_K": {"a": 6.7, "b": 6.7, "c": 4.5}, "isotopically_pure_conductivity_W_per_m_K": 6.0, "conductivity_in_100_nm_grains_W_per_m_K": 4.5, "conductivity_by_axis_within_one_100_nm_grain_W_per_m_K": {"a": 5.1, "b": 5.1, "c": 3.3}, "frequency_below_which_heat_is_carried_in_100_nm_grains_cm-1": {"50%": 98, "90%": 291}, "percent_of_heat_by_the_lowest_three_branches_in_100_nm_grains": 53, "lattice_thermal_diffusivity_mm2_per_s": 1.7, "isochoric_heat_capacity_MJ_per_m3_K": 3.49, "heat_carriers": {"median_free_path_nm": 21, "median_speed_km_per_s": 3.4, "median_lifetime_ps": 5.8, "percent_of_heat_capacity_that_carries_half_the_heat": 0.97}, "frequency_below_which_heat_is_carried_cm-1": {"50%": 79, "90%": 261}, "percent_of_heat_by_frequency_cm-1": {"0 to 50": 17, "50 to 100": 43, "100 to 150": 21, "150 to 200": 4, "200 to 250": 4, "250 to 300": 4, "300 to 350": 2, "350 to 400": 2, "over 400": 3}, "percent_of_heat_by_branch": {"1": 15, "2": 25, "3": 22, "4": 8, "5": 10, "6": 2, "7 to 54": 18}, "modes_that_carry_the_most_heat": [{"branch": 3, "at": "q = (1/9, 0, 0)", "equivalent_wavevectors": 6, "frequency_cm-1": 64, "speed_km_per_s": 7.3, "lifetime_ps": 16, "percent_of_heat": 8.8}, {"branch": 3, "at": "q = (1/9, 0, 1/5)", "equivalent_wavevectors": 12, "frequency_cm-1": 72, "speed_km_per_s": 6.5, "lifetime_ps": 7.8, "percent_of_heat": 5.8}, {"branch": 2, "at": "q = (1/9, 0, 1/5)", "equivalent_wavevectors": 12, "frequency_cm-1": 41, "speed_km_per_s": 3.6, "lifetime_ps": 23, "percent_of_heat": 5.3}, {"branch": 2, "at": "q = (1/9, 0, 0)", "equivalent_wavevectors": 6, "frequency_cm-1": 33, "speed_km_per_s": 3.8, "lifetime_ps": 26, "percent_of_heat": 4.0}, {"branch": 3, "at": "q = (0, 0, 1/5)", "equivalent_wavevectors": 2, "frequency_cm-1": 41, "speed_km_per_s": 5.4, "lifetime_ps": 37, "percent_of_heat": 3.5}, {"branch": 2, "at": "q = (1/9, 0, 2/5)", "equivalent_wavevectors": 12, "frequency_cm-1": 61, "speed_km_per_s": 3.4, "lifetime_ps": 18, "percent_of_heat": 3.0}, {"branch": 1, "at": "q = (1/9, 0, 1/5)", "equivalent_wavevectors": 12, "frequency_cm-1": 40, "speed_km_per_s": 3.6, "lifetime_ps": 10, "percent_of_heat": 2.2}, {"branch": 5, "at": "q = (2/9, 0, 1/5)", "equivalent_wavevectors": 12, "frequency_cm-1": 126, "speed_km_per_s": 6.2, "lifetime_ps": 3.4, "percent_of_heat": 1.8}], "heat_capacity_weighted_anharmonic_linewidth_percent_of_frequency": 2.5, "cubic_forces_at_classical_thermal_displacements_percent_of_harmonic": 16, "four_phonon_percent_of_heat_carrying_phonons_scattering": 8, "tunnelling_percent_of_conductivity": 7}, "structure": {"cell": {"a": 4.988, "c": 9.003}, "sites": [["Co", "2b", 0, 0, 0], ["Ge", "2c", "1/3", "2/3", 0.25], ["Te", "2d", "2/3", "1/3", 0.25], ["O", "12i", 0.0049, 0.3599, 0.1346]], "relaxed_in": "r²SCAN+U (U = 2.3 eV on Co)", "starting_structure": "a calculated one from the Alexandria database"}, "ground_state": {"method": "r²SCAN+U", "program": "dft", "energy_above_hull_meV_per_atom": 16, "magnetic_order": "antiferromagnetic"}, "notes_on_the_results": {"notes": ["The conductivity would be 9% higher without four-phonon scattering, and 1% higher in the relaxation-time approximation.", "Our own correction for the longest sound waves, which phono3py's mesh samples poorly, gives 13% of the conductivity.", "The grains' walls are taken to scatter every phonon. The conductivity in grains includes 0.44 W/(m K) of tunnelling, which was calculated again with the walls' scattering added to the modes' widths. The values by axis within one grain include tunnelling.", "Tunnelling isn't calculated again for the mean values without four-phonon scattering and with one isotope of each element, but is held at 0.44 W/(m K).", "By the fitted force constants, the lowest optical mode at Γ is 83 cm⁻¹, moving the atoms mostly perpendicular to c, with 45% of its kinetic energy on Te, 29% on O and 26% on Ge; and the lowest mode of the waves that double the cell, at A, is 54 cm⁻¹, moving the atoms mostly perpendicular to c, with 38% of its kinetic energy on Te, 27% on O, 22% on Ge and 12% on Co. A mode can be low because its atoms are heavy, so these shares needn't show which atom is held most loosely.", "A separate calculation of its harmonic spectrum, by frozen waves, found no imaginary mode at its own wavevectors."]}, "run_times": {"this_property": ["Drawing of randomly displaced supercells: 2 s on 4 vCPUs (AMD EPYC).", "r²SCAN+U single point, 82 runs (spin-polarised): from 15 s (54 atoms, 6 k-points) to 74 s (72 atoms, 2×2×2 k-mesh) on 16 vCPUs (AMD EPYC), summing to 46 min.", "PBEsol+U single point, 4 runs (18 atoms, spin-polarised): from 7 s (48 k-points, light settings) to 11 s (75 k-points) on 4 vCPUs (AMD EPYC), summing to 35 s.", "PBEsol+U single point (18 atoms, 320 k-points, spin-polarised): 14 s on 16 vCPUs (AMD EPYC).", "PBEsol+U search for the lowest filling of the orbitals, 2 runs (18 atoms, 18 k-points, spin-polarised, light settings): 5 to 18 s each on 4 vCPUs (AMD EPYC).", "PBEsol+U relaxation (18 atoms, 75 k-points, spin-polarised, 6 steps): 11 s on 16 vCPUs (AMD EPYC).", "PBEsol+U single point with band energies, 2 runs (18 atoms, 320 k-points, spin-polarised): 13 s (bands at 10 k-points) and 17 s (bands at 70 k-points) on 16 vCPUs (AMD EPYC).", "PBEsol+U DFPT permittivity and Born charges with their ground state (18 atoms, 75 k-points, further k-points of its own for the field's response, spin-polarised): 38 s on 16 vCPUs (AMD EPYC).", "phono3py and FourPhonon, phonon Boltzmann transport with three-phonon scattering and randomly sampled four-phonon processes, after a fit of force constants to given forces (18 atoms, 405 three-phonon q-points): 4.5 min on 16 vCPUs (AMD EPYC).", "Together these used 14 vCPU-hours."]}}